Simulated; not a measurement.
{"material": "amorphous Zr₆₀Hf₃₂La₈ oxide", "family": "amorphous high-κ oxides", "design": {"base": "Zr", "second": "Hf", "second_percent": 32, "third": "La", "third_percent": 8, "fourth": null, "fourth_percent": 0, "nitrogen": 0}, "nominal_atomic_percent": {"Hf": 10.81, "La": 2.7, "O": 66.22, "Zr": 20.27}, "method": "One cell of this glass, which learned potentials quenched from the melt and DFT then relaxed. One cell's values scatter about the glass's. Springs kept the hot anions from pairing. So fast a quench leaves more disorder than a real glass has, and the composition may really crystallise or unmix. VASP then calculated the cells in r²SCAN+rVV10 at one k-point, without spin. A cell counts as relaxed if no force is over 0.15 eV/Å. A learned potential proposes how the ions follow a strain or a field, and directions in which it slides are pinned. That can leave one cell's modulus a fifth too high. The moduli are Voigt's averages, an upper bound. Neighbours are counted within 1.32 times the cation's usual distance to its three nearest anions, and their means are over the cations. The mean bond length averages each kind of bond's median. The formation energy is from the elements' crystals and molecules, whose runs had their own cutoff and k-meshes, with no correction. The electrons' responses are plain r²SCAN's. The spectrum is of independent electrons on a finer mesh, with the empty bands raised by HSE06's shift. Tauc's line is fitted where α is 30,000 to 200,000 per cm, and no gap is given where it ends well below the cells' lowest transitions. The index is at 633 nm, from ε∞ in a finite field, with that spectrum's dispersion.", "check_against_measurements": {"summary": "Against measurements on dense films and bulk glasses of oxides and oxynitrides, this method's mean error, and its root-mean-square error in a change, were: density 1% low and 5% (45 cases); Young's modulus 18% low and 21% (29 cases); index 1% high and 3% (34 cases); dielectric constant κ 3% low and 37% (76 cases); Tauc gap 13% low and 23% (31 cases, and 1 with no value). Over amorphous materials of all sorts, they were 1% high and 2% for 50 bond lengths, and 1% high and 13% for 53 coordination numbers. No formation energy or thermal conductivity was compared.", "properties": {"density": {"bar": "met", "least_change_taken_as_resolved": "12%"}, "Young's modulus": {"bar": "missed, with an error in a change of 21% (23% among films), against a bar of 11% and 64% for predicting no change", "least_change_taken_as_resolved": "26%"}, "refractive index": {"bar": "missed, with an error in a change of 4.1% among films, against a bar of 3.5% and 19% for predicting no change", "least_change_taken_as_resolved": "7%"}, "dielectric constant κ": {"bar": "missed, with an error in a change of 37% (45% among films), against a bar of 15% and 90% for predicting no change", "least_change_taken_as_resolved": "57%"}, "Tauc gap": {"bar": "missed, with an error in a change of 23%, against a bar of 9% and 39% for predicting no change", "least_change_taken_as_resolved": "26%"}, "mean bond length": {"bar": "missed, with an error in a change of 2.7% among films, against a bar of 2% and 22% for predicting no change", "least_change_taken_as_resolved": "4%"}, "mean coordination number": {"bar": "missed, with an error in a change of 13% (15% among films), against a bar of 10% and 69% for predicting no change", "least_change_taken_as_resolved": "17%"}}}, "known_limit": "In the comparison with measurements, five of nine films with much La or Zr had a calculated κ of 1.6 to 1.8 times the measured one, though two of LaLuO₃ had a third too little. So a rise in κ that comes from adding either may not be real.", "atoms_in_the_cell": {"Hf": 11, "La": 2, "O": 65, "Zr": 20}, "density_g_per_cm3": 6.817, "youngs_modulus_gpa": 128.005, "mean_coordination": 6.515, "mean_bond_length_angstrom": 2.149, "formation_energy_ev_per_atom": -3.68, "bulk_modulus_gpa": 113.064, "shear_modulus_gpa": 48.808, "failures": [], "structure_from_the_learned_potential": {"cubic_cell_side_angstrom": 10.783, "positions_angstrom": {"Hf": [[8.228, 9.7, 7.06], [6.071, 3.987, 9.907], [3.603, 9.333, 0.584], [2.185, 4.219, 8.908], [8.428, 1.69, 9.899], [4.569, 4.971, 6.865], [5.918, 10.563, 9.954], [2.907, 5.413, 4.105], [8.779, 8.6, 10.495], [3.909, 7.388, 8.904], [5.911, 10.581, 3.714]], "La": [[0.362, 6.795, 6.519], [2.465, 8.957, 3.998]], "O": [[9.422, 8.596, 3.18], [2.355, 8.847, 6.712], [7.59, 5.258, 9.395], [0.222, 0.601, 8.577], [4.986, 1.077, 5.918], [8.866, 5.703, 7.172], [9.836, 1.486, 0.578], [10.125, 8.853, 7.216], [2.157, 5.066, 2.28], [6.139, 10.475, 7.813], [10.714, 6.296, 1.677], [7.503, 7.964, 6.161], [4.015, 4.059, 10.018], [4.107, 10.139, 2.552], [1.339, 2.832, 10.152], [0.513, 4.851, 8.023], [9.608, 0.234, 6.07], [5.919, 5.074, 0.917], [7.713, 0.388, 2.795], [1.541, 2.419, 1.997], [5.306, 1.677, 3.196], [4.142, 3.339, 1.817], [7.237, 6.051, 3.639], [9.748, 4.3, 0.158], [2.933, 5.97, 7.857], [2.033, 3.794, 4.854], [8.272, 0.87, 7.946], [10.086, 1.152, 3.344], [6.193, 8.445, 3.188], [4.568, 5.914, 2.817], [6.476, 5.577, 6.143], [8.01, 7.326, 1.075], [10.552, 9.344, 0.216], [5.359, 5.856, 8.72], [4.774, 9.294, 5.075], [2.591, 1.218, 3.991], [5.762, 3.561, 7.785], [5.823, 8.997, 0.544], [10.145, 3.647, 2.721], [4.26, 9.491, 9.26], [4.594, 3.877, 4.902], [0.556, 9.807, 4.781], [7.554, 3.406, 3.564], [7.942, 10.516, 10.397], [10.017, 7.062, 9.781], [0.922, 1.653, 6.002], [7.469, 2.773, 0.59], [4.628, 0.613, 0.379], [5.152, 7.902, 7.361], [2.821, 0.508, 7.143], [2.222, 0.074, 0.713], [4.182, 6.427, 5.383], [7.859, 2.794, 6.212], [4.307, 7.101, 0.223], [1.639, 6.812, 4.576], [3.186, 3.453, 7.316], [10.035, 3.48, 5.369], [7.401, 10.344, 5.203], [2.255, 8.227, 9.836], [1.822, 5.512, 10.567], [9.327, 3.027, 8.667], [6.373, 1.847, 9.387], [2.266, 8.248, 1.722], [7.771, 8.414, 8.748], [9.722, 6.036, 4.674]], "Zr": [[9.784, 2.137, 6.88], [3.686, 5.201, 0.937], [5.617, 3.801, 3.136], [8.324, 4.703, 5.275], [7.116, 6.657, 7.854], [0.626, 4.14, 1.164], [6.053, 7.192, 1.562], [4.305, 9.888, 6.969], [8.605, 2.232, 2.249], [0.739, 0.895, 10.474], [0.87, 10.327, 6.774], [9.262, 10.324, 4.112], [0.674, 2.536, 3.969], [5.953, 7.392, 4.965], [9.611, 5.085, 9.183], [0.884, 7.585, 0.339], [3.107, 2.059, 5.801], [6.463, 1.774, 7.199], [9.192, 6.725, 2.873], [3.455, 1.398, 2.04]]}}, "structure_relaxed_by_dft": {"cubic_cell_side_angstrom": 10.754, "positions_angstrom": {"Hf": [[8.199, 9.677, 7.062], [6.049, 3.973, 9.877], [3.614, 9.307, 0.571], [2.174, 4.183, 8.886], [8.409, 1.711, 9.874], [4.549, 4.955, 6.831], [5.92, 10.531, 9.921], [2.896, 5.393, 4.073], [8.759, 8.594, 10.479], [3.882, 7.369, 8.85], [5.888, 10.566, 3.714]], "La": [[0.381, 6.781, 6.5], [2.464, 8.945, 3.972]], "O": [[9.415, 8.551, 3.161], [2.364, 8.798, 6.751], [7.554, 5.256, 9.377], [0.193, 0.618, 8.57], [4.97, 1.063, 5.878], [8.839, 5.696, 7.162], [9.802, 1.5, 0.59], [10.1, 8.831, 7.255], [2.14, 5.043, 2.256], [6.13, 10.447, 7.787], [10.696, 6.265, 1.66], [7.507, 7.949, 6.144], [3.998, 4.047, 9.988], [4.121, 10.114, 2.538], [1.32, 2.81, 10.119], [0.506, 4.817, 7.988], [9.588, 0.218, 6.067], [5.898, 5.063, 0.92], [7.692, 0.362, 2.79], [1.527, 2.389, 1.978], [5.314, 1.691, 3.163], [4.115, 3.349, 1.807], [7.189, 6.014, 3.602], [9.702, 4.286, 0.152], [2.907, 5.944, 7.807], [2.023, 3.783, 4.842], [8.252, 0.879, 7.93], [10.064, 1.126, 3.337], [6.19, 8.433, 3.191], [4.535, 5.928, 2.792], [6.456, 5.567, 6.128], [7.998, 7.306, 1.073], [10.54, 9.353, 0.219], [5.322, 5.838, 8.687], [4.748, 9.269, 5.059], [2.587, 1.197, 3.977], [5.755, 3.559, 7.762], [5.834, 8.989, 0.552], [10.107, 3.631, 2.712], [4.269, 9.453, 9.222], [4.577, 3.88, 4.875], [0.561, 9.758, 4.804], [7.536, 3.388, 3.571], [7.943, 10.506, 10.369], [9.993, 7.066, 9.76], [0.929, 1.639, 5.994], [7.427, 2.774, 0.603], [4.611, 0.617, 0.355], [5.155, 7.872, 7.315], [2.814, 0.509, 7.153], [2.23, 0.062, 0.737], [4.163, 6.418, 5.354], [7.841, 2.783, 6.19], [4.315, 7.1, 0.19], [1.636, 6.798, 4.544], [3.19, 3.425, 7.305], [10.012, 3.46, 5.346], [7.377, 10.332, 5.207], [2.254, 8.221, 9.807], [1.817, 5.505, 10.516], [9.267, 3.047, 8.631], [6.357, 1.845, 9.358], [2.284, 8.203, 1.718], [7.719, 8.406, 8.75], [9.684, 6.005, 4.662]], "Zr": [[9.769, 2.125, 6.87], [3.663, 5.212, 0.916], [5.616, 3.819, 3.094], [8.287, 4.678, 5.266], [7.083, 6.647, 7.839], [0.613, 4.104, 1.152], [6.046, 7.172, 1.572], [4.288, 9.864, 6.959], [8.569, 2.209, 2.256], [0.724, 0.85, 10.481], [0.87, 10.291, 6.789], [9.238, 10.273, 4.11], [0.663, 2.521, 3.966], [5.925, 7.392, 4.971], [9.577, 5.085, 9.148], [0.888, 7.563, 0.335], [3.095, 2.051, 5.78], [6.443, 1.77, 7.167], [9.17, 6.675, 2.853], [3.452, 1.402, 2.027]]}}, "run_times": ["melt and quench on the learned potential PET-MAD-S 1.6 (with VASP's single points, to correct its pressure), 6 runs (98 to 100 atoms): 6,180 to 14,015 s each on 4 vCPUs (AMD EPYC).", "r²SCAN+rVV10 relaxation in VASP, 6 runs (98 to 100 atoms): 254 to 1,687 s each on 16 vCPUs (AMD EPYC, Intel Xeon).", "r²SCAN response to a field in VASP, 4 runs (98 to 100 atoms): 2,160 to 3,962 s each on 16 vCPUs (AMD EPYC, Intel Xeon).", "r²SCAN+rVV10 force constants in VASP, 4 runs (98 to 100 atoms): 517 to 996 s each on 16 vCPUs (AMD EPYC, Intel Xeon).", "r²SCAN+rVV10 elastic constants in VASP, 6 runs (98 to 100 atoms): 966 to 2,008 s each on 16 vCPUs (AMD EPYC, Intel Xeon).", "HSE06 levels in VASP, 4 runs (98 to 100 atoms): 365 to 554 s each on 16 vCPUs (AMD EPYC, Intel Xeon).", "r²SCAN optical spectrum in VASP, 4 runs (98 to 100 atoms): 694 to 1,266 s each on 16 vCPUs (AMD EPYC, Intel Xeon)."]}